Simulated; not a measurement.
{"formula": "TaNbMnFe", "space_group": "F-43m", "property": "orbital make-up of the electronic states", "method": {"name": "r²SCAN, with Löwdin's projections of the states", "program": "our DFT code", "known_error": "In our tests on 61 crystals, our DFT code and VASP agreed within 0.05 eV on a centre and 1 point on a share nine times in ten, but another choice of orbitals often changes a share by 10 to 60% of itself, and typically moves a centre by 0.1 eV, or by 0.3 for an early metal's d and 0.7 for a metal's p."}, "notes": ["Our DFT code projects the states on free atoms' orbitals, made orthogonal by Löwdin's method, and our own script averages over energy, so counts and shares are approximate.", "A shell's centre is the mean energy of the middle 80% of its filled states, over all its element's atoms, and its marks are the means around their 10% and 90% points. Its count includes its share of the bonds, so a formally empty shell has one too.", "Energies are from the Fermi level, and states are counted down to −12 eV, or −17 for Ta 5d and Nb 4d. A shell may have gaps between its marks, so its centre is a mean and needn't be a level. Weight in a distant band can pull a mark far out, and the centre too.", "Densities of states are of both spins, and are converged to about 5%, except beside narrow peaks and in dips. Those at the Fermi level are averaged over about 0.1 eV, so beside a steep edge they take in its tail.", "The rest of the states lies in shells that aren't named, such as most elements' outer s, or in no orbital, as between the atoms. Most metals' empty p shells aren't projected on, so their neighbours' counts and shares take in part of that weight.", "These states are calculated without spin–orbit coupling, which would split Ta 5d.", "The remaining notes are on the crystal's structure and ground state.", "r²SCAN puts the magnetic metals Cr, Fe and Co too low in energy beside many of their compounds, so one that has been made can seem unstable, most of all where that element is among its competing phases.", "r²SCAN can give a metal moments that are too large, or that the real one lacks, and can choose the wrong order."], "values": {"filled_shells": {"Ta 5d": {"electrons_per_atom": 4.0, "centre_eV": -2.74, "lower_mark_eV": -4.5, "upper_mark_eV": -1.0}, "Nb 4d": {"electrons_per_atom": 4.3, "centre_eV": -2.81, "lower_mark_eV": -4.7, "upper_mark_eV": -1.0}, "Mn 3d": {"electrons_per_atom": 6.0, "centre_eV": -1.88, "lower_mark_eV": -3.6, "upper_mark_eV": -0.7}, "Fe 3d": {"electrons_per_atom": 6.8, "centre_eV": -2.21, "lower_mark_eV": -3.9, "upper_mark_eV": -0.8}}, "states_at_the_fermi_level_per_eV_per_atom": 0.55, "mean_states_per_eV_per_atom_in_ranges_from_the_fermi_level": {"−1.5 to 0 eV": 1.08, "−0.3 to 0 eV": 0.62, "0 to 0.3 eV": 0.65, "0 to 1.5 eV": 0.96}, "shares_at_the_fermi_level_percent": {"Fe 3d": 23, "Nb 4d": 22, "Mn 3d": 21, "Ta 5d": 19, "the rest": 15}, "states_at_the_fermi_level_per_eV_per_atom_of_its_element": {"Ta 5d": 0.42, "Nb 4d": 0.49, "Mn 3d": 0.46, "Fe 3d": 0.51}}, "structure": {"cell": {"a": 6.113}, "sites": [["Ta", "4a", 0, 0, 0], ["Nb", "4b", 0.5, 0.5, 0.5], ["Mn", "4c", 0.25, 0.25, 0.25], ["Fe", "4d", 0.75, 0.75, 0.75]], "relaxed_in": "r²SCAN", "starting_structure": "a calculated one from the Alexandria database"}, "ground_state": {"method": "r²SCAN", "program": "our DFT code", "energy_above_hull_meV_per_atom": 87, "magnetic_order": "antiferromagnetic"}, "notes_on_the_results": {"notes": ["Within 1.5 eV of the Fermi level the density of states, per eV and atom and averaged over about 0.1 eV, is highest (2.07) at −1.40 eV. It stays above half of that from −2.88 to −0.98 eV, which reaches beyond those 1.5 eV. Within 1.5 eV of the Fermi level it is lowest (0.48) at +0.45 eV."]}, "run_times": {"this_property": ["Our DFT code, r²SCAN single point with density of states (8 atoms, 384 k-points, 2,475-point k-mesh for the density of states, spin-polarised): 68 s on 16 vCPUs (AMD EPYC)."]}}